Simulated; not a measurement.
{"formula": "CaIn2", "space_group": "Imma", "property": "electric field gradients and quadrupole couplings", "method": {"name": "r²SCAN", "program": "dft", "known_error": "In our tests on 74 crystals, 83 quadrupole couplings of various elements lay typically 10% from the measured ones, and within 25% four times in five, though small ones can be far off."}, "notes": ["The gradients are for atoms at rest. Vzz is the tensor's principal value of largest size. A coupling is the size of eQVzz/h, for the isotope's tabulated quadrupole moment Q (Stone, IAEA, INDC(NDS)-0833, 2021).", "Spin–orbit coupling is left out, which can move the gradients at and beside In. In our tests it moved some heavy elements' by next to nothing, and Bi's in Bi₂Se₃ by over half."], "caution": "Some of these results are doubtful; see the notes after them.", "values": {"sites": {"Ca": {"Vzz_1e21_V_per_m2": 0.32, "asymmetry": 0.52, "isotope": "43Ca", "quadrupole_coupling_size_MHz": 0.314, "highest_NQR_line_MHz": 0.065}, "In": {"Vzz_1e21_V_per_m2": 3.39, "asymmetry": 0.49, "Vzz_axis": "at 57° to its shortest bond (to In)", "isotope": "115In", "quadrupole_coupling_size_MHz": 63.3, "highest_NQR_line_MHz": 10.3}}}, "structure": {"cell": {"a": 4.971, "b": 7.729, "c": 8.531}, "sites": [["Ca", "4e", 0, 0.25, 0.0382], ["In", "8h", 0, 0.0516, 0.6624]], "relaxed_in": "r²SCAN", "starting_structure": "a calculated one from the Alexandria database"}, "ground_state": {"method": "r²SCAN", "program": "dft", "energy_above_hull_meV_per_atom": 61, "magnetic_order": "none"}, "notes_on_the_results": {"notes": ["By Löwdin's projections, In's p orbital along the axis of Vzz holds 0.74 electrons, and the two across it 0.79 each on average. These counts move charge from anions to cations, so they compare only between sites with like neighbours, and to about 0.03 electron. In our tests an imbalance of under 0.2 electron followed the gradient poorly.", "At Ca, a coarser mesh of k-points may change the gradient by up to a quarter, or by 0.04 × 10²¹ V/m² where it is small.", "The remaining notes are on the crystal's structure and ground state.", "The crystal lies 61 meV per atom above another structure of this formula, one from the Materials Project in space group P6_3/mmc."]}, "run_times": {"this_property": ["r²SCAN single point with electric field gradients, 2 runs (6 atoms): 11 s (1,215 k-points) and 16 s (2,592 k-points) on 16 vCPUs (Intel Xeon).", "r²SCAN single point (6 atoms, 576 k-points): 35 s on 4 vCPUs (Intel Xeon).", "Together these used 9.5 vCPU-minutes."]}}